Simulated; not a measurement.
{"formula": "YMoB4", "space_group": "Pbam", "property": "shifts of the vibrations at Γ with pressure", "method": {"name": "harmonic modes at Γ, from force constants by perturbation theory in r²SCAN, in cells with 1% less and more volume, with the shape and atoms relaxed", "program": "The DFT code, with our own scripts for the modes and their slopes", "known_error": "In our tests on 14 insulators without moments, half of 62 measured slopes, all under 10 cm⁻¹ per GPa, were met within 0.4, and nine in ten within 1.1."}, "notes": ["A Grüneisen parameter is −d ln ν/d ln V, and a slope is that times the frequency over the bulk modulus, both at zero pressure and 0 K.", "In our tests, two codes' Grüneisen parameters differed by up to 0.15 for lines above 170 cm⁻¹, and mostly by up to 0.4 for those from 90 to 150, and none under 90 was compared. For a line near 90 cm⁻¹ that pressure softens fast, they were −5.9 and −4.4.", "Polar modes are taken at their transverse frequencies.", "The remaining notes are on the crystal's structure and ground state.", "In an intermetallic compound, boride, carbide or silicide of a transition metal, the gap in r²SCAN can be too wide as well as too narrow."], "values": {"highest_mode_slope_cm-1_per_GPa": 5.7, "highest_mode_gruneisen_parameter": 1.45, "least_gruneisen_parameter_of_modes_from_50_cm-1": 0.85, "modes": [{"frequency_cm-1": 130, "symmetry": "B2u", "allowed_in": "infrared", "gruneisen_parameter": 1.3, "slope_cm-1_per_GPa": 0.8, "kinetic_energy_and_motion": "Y 49%, Mo 43%"}, {"frequency_cm-1": 133, "symmetry": "Au", "allowed_in": "neither Raman nor infrared", "gruneisen_parameter": 1.7, "slope_cm-1_per_GPa": 1.0, "kinetic_energy_and_motion": "Mo 53%, Y 37%"}, {"frequency_cm-1": 155, "symmetry": "B2g", "allowed_in": "Raman", "gruneisen_parameter": 1.7, "slope_cm-1_per_GPa": 1.2, "kinetic_energy_and_motion": "Y 90%"}, {"frequency_cm-1": 157, "symmetry": "Ag", "allowed_in": "Raman", "gruneisen_parameter": 1.5, "slope_cm-1_per_GPa": 1.1, "kinetic_energy_and_motion": "Y 87%"}, {"frequency_cm-1": 181, "symmetry": "B3u", "allowed_in": "infrared", "gruneisen_parameter": 1.77, "slope_cm-1_per_GPa": 1.4, "kinetic_energy_and_motion": "Y 92%"}, {"frequency_cm-1": 182, "symmetry": "B3g", "allowed_in": "Raman", "gruneisen_parameter": 1.87, "slope_cm-1_per_GPa": 1.6, "kinetic_energy_and_motion": "Y 100%"}, {"frequency_cm-1": 184, "symmetry": "B1g", "allowed_in": "Raman", "gruneisen_parameter": 1.6, "slope_cm-1_per_GPa": 1.3, "kinetic_energy_and_motion": "Y 97%"}, {"frequency_cm-1": 194, "symmetry": "Au", "allowed_in": "neither Raman nor infrared", "gruneisen_parameter": 1.77, "slope_cm-1_per_GPa": 1.6, "kinetic_energy_and_motion": "Y 61%, Mo 36%"}, {"frequency_cm-1": 196, "symmetry": "Ag", "allowed_in": "Raman", "gruneisen_parameter": 1.61, "slope_cm-1_per_GPa": 1.4, "kinetic_energy_and_motion": "Y 96%"}, {"frequency_cm-1": 198, "symmetry": "B3u", "allowed_in": "infrared", "gruneisen_parameter": 1.45, "slope_cm-1_per_GPa": 1.3, "kinetic_energy_and_motion": "Mo 84%"}, {"frequency_cm-1": 203, "symmetry": "B1u", "allowed_in": "infrared", "gruneisen_parameter": 1.88, "slope_cm-1_per_GPa": 1.7, "kinetic_energy_and_motion": "Y 57%, Mo 41%"}, {"frequency_cm-1": 207, "symmetry": "B1g", "allowed_in": "Raman", "gruneisen_parameter": 1.5, "slope_cm-1_per_GPa": 1.4, "kinetic_energy_and_motion": "Y 94%"}, {"frequency_cm-1": 209, "symmetry": "B2u", "allowed_in": "infrared", "gruneisen_parameter": 1.74, "slope_cm-1_per_GPa": 1.6, "kinetic_energy_and_motion": "Y 53%, Mo 44%"}, {"frequency_cm-1": 234, "symmetry": "B3u", "allowed_in": "infrared", "gruneisen_parameter": 1.56, "slope_cm-1_per_GPa": 1.7, "kinetic_energy_and_motion": "Y 55%, Mo 42%"}, {"frequency_cm-1": 243, "symmetry": "B2u", "allowed_in": "infrared", "gruneisen_parameter": 1.67, "slope_cm-1_per_GPa": 1.8, "kinetic_energy_and_motion": "Y 54%, Mo 44%"}, {"frequency_cm-1": 248, "symmetry": "Ag", "allowed_in": "Raman", "gruneisen_parameter": 1.27, "slope_cm-1_per_GPa": 1.4, "kinetic_energy_and_motion": "Mo 81%"}, {"frequency_cm-1": 248, "symmetry": "B2g", "allowed_in": "Raman", "gruneisen_parameter": 1.29, "slope_cm-1_per_GPa": 1.4, "kinetic_energy_and_motion": "Mo 85%"}, {"frequency_cm-1": 252, "symmetry": "B1g", "allowed_in": "Raman", "gruneisen_parameter": 1.03, "slope_cm-1_per_GPa": 1.2, "kinetic_energy_and_motion": "Mo 93%"}, {"frequency_cm-1": 253, "symmetry": "B3g", "allowed_in": "Raman", "gruneisen_parameter": 1.23, "slope_cm-1_per_GPa": 1.4, "kinetic_energy_and_motion": "Mo 96%"}, {"frequency_cm-1": 328, "symmetry": "B1g", "allowed_in": "Raman", "gruneisen_parameter": 1.12, "slope_cm-1_per_GPa": 1.7, "kinetic_energy_and_motion": "Mo 95%"}, {"frequency_cm-1": 332, "symmetry": "Ag", "allowed_in": "Raman", "gruneisen_parameter": 1.12, "slope_cm-1_per_GPa": 1.7, "kinetic_energy_and_motion": "Mo 95%"}, {"frequency_cm-1": 378, "symmetry": "B3u", "allowed_in": "infrared", "gruneisen_parameter": 1.23, "slope_cm-1_per_GPa": 2.1, "kinetic_energy_and_motion": "B 83%"}, {"frequency_cm-1": 386, "symmetry": "Ag", "allowed_in": "Raman", "gruneisen_parameter": 1.13, "slope_cm-1_per_GPa": 2.0, "kinetic_energy_and_motion": "B 89%"}, {"frequency_cm-1": 389, "symmetry": "B2u", "allowed_in": "infrared", "gruneisen_parameter": 1.3, "slope_cm-1_per_GPa": 2.3, "kinetic_energy_and_motion": "B 80%, Mo 17%"}, {"frequency_cm-1": 423, "symmetry": "B1u", "allowed_in": "infrared", "gruneisen_parameter": 1.88, "slope_cm-1_per_GPa": 3.6, "kinetic_energy_and_motion": "B 86%"}, {"frequency_cm-1": 423, "symmetry": "Au", "allowed_in": "neither Raman nor infrared", "gruneisen_parameter": 1.67, "slope_cm-1_per_GPa": 3.2, "kinetic_energy_and_motion": "B 96%"}, {"frequency_cm-1": 435, "symmetry": "B3u", "allowed_in": "infrared", "gruneisen_parameter": 1.01, "slope_cm-1_per_GPa": 2.0, "kinetic_energy_and_motion": "B 96%"}, {"frequency_cm-1": 448, "symmetry": "B2u", "allowed_in": "infrared", "gruneisen_parameter": 1.18, "slope_cm-1_per_GPa": 2.4, "kinetic_energy_and_motion": "B 90%"}, {"frequency_cm-1": 457, "symmetry": "B3g", "allowed_in": "Raman", "gruneisen_parameter": 1.41, "slope_cm-1_per_GPa": 2.9, "kinetic_energy_and_motion": "B 100%"}, {"frequency_cm-1": 458, "symmetry": "B2g", "allowed_in": "Raman", "gruneisen_parameter": 1.65, "slope_cm-1_per_GPa": 3.4, "kinetic_energy_and_motion": "B 90%"}, {"frequency_cm-1": 472, "symmetry": "B1u", "allowed_in": "infrared", "gruneisen_parameter": 1.43, "slope_cm-1_per_GPa": 3.1, "kinetic_energy_and_motion": "B 99%"}, {"frequency_cm-1": 475, "symmetry": "Au", "allowed_in": "neither Raman nor infrared", "gruneisen_parameter": 1.43, "slope_cm-1_per_GPa": 3.1, "kinetic_energy_and_motion": "B 98%"}, {"frequency_cm-1": 484, "symmetry": "B3u", "allowed_in": "infrared", "gruneisen_parameter": 1.2, "slope_cm-1_per_GPa": 2.6, "kinetic_energy_and_motion": "B 95%"}, {"frequency_cm-1": 520, "symmetry": "B1g", "allowed_in": "Raman", "gruneisen_parameter": 1.16, "slope_cm-1_per_GPa": 2.7, "kinetic_energy_and_motion": "B 98%"}, {"frequency_cm-1": 531, "symmetry": "B2g", "allowed_in": "Raman", "gruneisen_parameter": 1.06, "slope_cm-1_per_GPa": 2.5, "kinetic_energy_and_motion": "B 99%"}, {"frequency_cm-1": 534, "symmetry": "B3g", "allowed_in": "Raman", "gruneisen_parameter": 1.05, "slope_cm-1_per_GPa": 2.5, "kinetic_energy_and_motion": "B 99%"}, {"frequency_cm-1": 538, "symmetry": "Ag", "allowed_in": "Raman", "gruneisen_parameter": 0.85, "slope_cm-1_per_GPa": 2.1, "kinetic_energy_and_motion": "B 99%"}, {"frequency_cm-1": 540, "symmetry": "B2u", "allowed_in": "infrared", "gruneisen_parameter": 1.03, "slope_cm-1_per_GPa": 2.5, "kinetic_energy_and_motion": "B 99%"}, {"frequency_cm-1": 553, "symmetry": "B1g", "allowed_in": "Raman", "gruneisen_parameter": 0.98, "slope_cm-1_per_GPa": 2.5, "kinetic_energy_and_motion": "B 99%"}, {"frequency_cm-1": 558, "symmetry": "B3u", "allowed_in": "infrared", "gruneisen_parameter": 1.05, "slope_cm-1_per_GPa": 2.7, "kinetic_energy_and_motion": "B 99%"}, {"frequency_cm-1": 561, "symmetry": "B1u", "allowed_in": "infrared", "gruneisen_parameter": 1.05, "slope_cm-1_per_GPa": 2.7, "kinetic_energy_and_motion": "B 99%"}, {"frequency_cm-1": 569, "symmetry": "B2g", "allowed_in": "Raman", "gruneisen_parameter": 1.04, "slope_cm-1_per_GPa": 2.7, "kinetic_energy_and_motion": "B 99%"}, {"frequency_cm-1": 577, "symmetry": "Au", "allowed_in": "neither Raman nor infrared", "gruneisen_parameter": 1.0, "slope_cm-1_per_GPa": 2.6, "kinetic_energy_and_motion": "B 97%"}, {"frequency_cm-1": 579, "symmetry": "B3g", "allowed_in": "Raman", "gruneisen_parameter": 1.05, "slope_cm-1_per_GPa": 2.8, "kinetic_energy_and_motion": "B 96%"}, {"frequency_cm-1": 598, "symmetry": "B2u", "allowed_in": "infrared", "gruneisen_parameter": 1.1, "slope_cm-1_per_GPa": 3.0, "kinetic_energy_and_motion": "B 100%; stretches B–B"}, {"frequency_cm-1": 601, "symmetry": "Ag", "allowed_in": "Raman", "gruneisen_parameter": 1.14, "slope_cm-1_per_GPa": 3.1, "kinetic_energy_and_motion": "B 100%; stretches B–B"}, {"frequency_cm-1": 613, "symmetry": "B2u", "allowed_in": "infrared", "gruneisen_parameter": 1.36, "slope_cm-1_per_GPa": 3.8, "kinetic_energy_and_motion": "B 100%; stretches B–B"}, {"frequency_cm-1": 614, "symmetry": "B1g", "allowed_in": "Raman", "gruneisen_parameter": 1.24, "slope_cm-1_per_GPa": 3.5, "kinetic_energy_and_motion": "B 99%; stretches B–B"}, {"frequency_cm-1": 618, "symmetry": "Au", "allowed_in": "neither Raman nor infrared", "gruneisen_parameter": 1.18, "slope_cm-1_per_GPa": 3.3, "kinetic_energy_and_motion": "B 96%"}, {"frequency_cm-1": 620, "symmetry": "B1u", "allowed_in": "infrared", "gruneisen_parameter": 1.17, "slope_cm-1_per_GPa": 3.3, "kinetic_energy_and_motion": "B 96%"}, {"frequency_cm-1": 625, "symmetry": "B2g", "allowed_in": "Raman", "gruneisen_parameter": 1.0, "slope_cm-1_per_GPa": 2.8, "kinetic_energy_and_motion": "B 100%"}, {"frequency_cm-1": 626, "symmetry": "B3g", "allowed_in": "Raman", "gruneisen_parameter": 1.0, "slope_cm-1_per_GPa": 2.8, "kinetic_energy_and_motion": "B 100%"}, {"frequency_cm-1": 631, "symmetry": "B3u", "allowed_in": "infrared", "gruneisen_parameter": 1.29, "slope_cm-1_per_GPa": 3.7, "kinetic_energy_and_motion": "B 99%; stretches B–B"}, {"frequency_cm-1": 640, "symmetry": "B1g", "allowed_in": "Raman", "gruneisen_parameter": 1.13, "slope_cm-1_per_GPa": 3.3, "kinetic_energy_and_motion": "B 99%; stretches B–B"}, {"frequency_cm-1": 684, "symmetry": "B3u", "allowed_in": "infrared", "gruneisen_parameter": 1.32, "slope_cm-1_per_GPa": 4.1, "kinetic_energy_and_motion": "B 99%; stretches B–B"}, {"frequency_cm-1": 697, "symmetry": "Ag", "allowed_in": "Raman", "gruneisen_parameter": 1.12, "slope_cm-1_per_GPa": 3.5, "kinetic_energy_and_motion": "B 100%; stretches B–B"}, {"frequency_cm-1": 698, "symmetry": "B2u", "allowed_in": "infrared", "gruneisen_parameter": 1.17, "slope_cm-1_per_GPa": 3.7, "kinetic_energy_and_motion": "B 100%; stretches B–B"}, {"frequency_cm-1": 759, "symmetry": "Ag", "allowed_in": "Raman", "gruneisen_parameter": 1.68, "slope_cm-1_per_GPa": 5.8, "kinetic_energy_and_motion": "B 100%; stretches B–B"}, {"frequency_cm-1": 762, "symmetry": "B3u", "allowed_in": "infrared", "gruneisen_parameter": 1.37, "slope_cm-1_per_GPa": 4.7, "kinetic_energy_and_motion": "B 99%; stretches B–B"}, {"frequency_cm-1": 774, "symmetry": "B1g", "allowed_in": "Raman", "gruneisen_parameter": 1.52, "slope_cm-1_per_GPa": 5.3, "kinetic_energy_and_motion": "B 100%; stretches B–B"}, {"frequency_cm-1": 779, "symmetry": "B2u", "allowed_in": "infrared", "gruneisen_parameter": 1.28, "slope_cm-1_per_GPa": 4.5, "kinetic_energy_and_motion": "B 100%; stretches B–B"}, {"frequency_cm-1": 799, "symmetry": "Ag", "allowed_in": "Raman", "gruneisen_parameter": 1.37, "slope_cm-1_per_GPa": 5.0, "kinetic_energy_and_motion": "B 100%; stretches B–B"}, {"frequency_cm-1": 803, "symmetry": "B1g", "allowed_in": "Raman", "gruneisen_parameter": 1.11, "slope_cm-1_per_GPa": 4.0, "kinetic_energy_and_motion": "B 100%; stretches B–B"}, {"frequency_cm-1": 829, "symmetry": "Ag", "allowed_in": "Raman", "gruneisen_parameter": 1.05, "slope_cm-1_per_GPa": 3.9, "kinetic_energy_and_motion": "B 100%; stretches B–B"}, {"frequency_cm-1": 830, "symmetry": "B2u", "allowed_in": "infrared", "gruneisen_parameter": 1.5, "slope_cm-1_per_GPa": 5.7, "kinetic_energy_and_motion": "B 100%; stretches B–B"}, {"frequency_cm-1": 830, "symmetry": "B3u", "allowed_in": "infrared", "gruneisen_parameter": 1.49, "slope_cm-1_per_GPa": 5.6, "kinetic_energy_and_motion": "B 100%; stretches B–B"}, {"frequency_cm-1": 843, "symmetry": "B1g", "allowed_in": "Raman", "gruneisen_parameter": 1.25, "slope_cm-1_per_GPa": 4.8, "kinetic_energy_and_motion": "B 100%; stretches B–B"}, {"frequency_cm-1": 863, "symmetry": "Ag", "allowed_in": "Raman", "gruneisen_parameter": 1.53, "slope_cm-1_per_GPa": 6.0, "kinetic_energy_and_motion": "B 100%; stretches B–B"}, {"frequency_cm-1": 870, "symmetry": "B1g", "allowed_in": "Raman", "gruneisen_parameter": 1.45, "slope_cm-1_per_GPa": 5.7, "kinetic_energy_and_motion": "B 100%; stretches B–B"}], "bulk_modulus_GPa": 220, "percent_change_of_axes_for_1_percent_of_volume": {"a": 0.32, "b": 0.32, "c": 0.36}}, "structure": {"cell": {"a": 6.024, "b": 11.638, "c": 3.623}, "sites": [["Y", "4g", 0.1272, 0.1496, 0], ["Mo", "4g", 0.1285, 0.417, 0], ["B", "4h", 0.0241, 0.6933, 0.5], ["B", "4h", 0.1138, 0.5473, 0.5], ["B", "4h", 0.1339, 0.9682, 0.5], ["B", "4h", 0.2141, 0.8142, 0.5]], "relaxed_in": "r²SCAN", "starting_structure": "a measured one from the Crystallography Open Database"}, "ground_state": {"method": "r²SCAN", "program": "dft", "energy_above_hull_meV_per_atom": 0, "magnetic_order": "none"}, "notes_on_the_results": {"notes": ["A separate calculation of its harmonic spectrum, by frozen waves, found no imaginary mode at its own wavevectors."]}, "run_times": {"this_property": ["r²SCAN relaxation in a fixed cell, 6 runs (24 atoms, 162 k-points): from 10 s (1 step) to 20 s (3 steps) on 16 vCPUs (AMD EPYC), summing to 87 s.", "r²SCAN DFPT Γ-point phonons with their ground state, 3 runs (24 atoms, 162 k-points): 86 s to 3.1 min each on 16 vCPUs, summing to 6.4 min.", "Together these used 2.1 vCPU-hours."]}}